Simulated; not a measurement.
{"formula": "PrVO4", "space_group": "I4_1/amd", "property": "infrared spectrum", "method": {"name": "r²SCAN, from the harmonic vibrations at Γ and the Born charges", "program": "our DFT code", "known_error": "In our tests of r²SCAN on 200 measured infrared and Raman lines of 41 crystals, half of the frequencies were within 1.6% and nine in ten within 7%, soft ones worst, but no intensity was compared with a measurement; none of those tests used our PAW files with 4f in the core."}, "notes": ["By symmetry, the optical modes are 2A1g + 4B1g + B2g + 5Eg, seen in Raman spectra alone; 3A2u + 4Eu, seen in infrared spectra alone; and A1u + A2g + B1u + 2B2u, seen in neither.", "Only a few kinds of bond are examined in naming a mode's motion, so it may also stretch others.", "The lines are at their harmonic, transverse frequencies. Stability away from Γ wasn't calculated. Intensities are areas, averaged over directions and for a mole of the formula as it's written. A relative one has the largest as 100, and is null where symmetry forbids the line. Brackets give the direction of the field that is absorbed. Only the main shares of the kinetic energy are given.", "The remaining notes are on the crystal's structure and ground state.", "Pr is calculated as trivalent, with its 4f electrons held in the core, so their moment and levels are left out. Its PAW file is pslibrary's, regenerated with an added f projector that was set by agreement with VASP.", "Pr's filled 4f level can really lie above the anions' bands, and narrow the gap greatly.", "The gap in r²SCAN is usually too narrow, unless a real 4f level lies inside it."], "caution": "The crystal's structure or ground state is in some doubt; see the notes after the results.", "values": {"infrared_active_lines": 7, "strongest_line_cm-1": 785, "its_intensity_km_per_mol": 2777, "total_intensity_km_per_mol": 5755, "highest_polar_longitudinal_frequency_cm-1": 951, "lines": [{"frequency_cm-1": 84, "symmetry": "B1u", "relative_intensity": null, "raman_active": false, "kinetic_energy": "O 100%", "motion": "turns VO₄ groups"}, {"frequency_cm-1": 115, "symmetry": "Eg", "relative_intensity": null, "raman_active": true, "kinetic_energy": "Pr 50%, O 26%, V 24%"}, {"frequency_cm-1": 129, "symmetry": "B1g", "relative_intensity": null, "raman_active": true, "kinetic_energy": "Pr 84%"}, {"frequency_cm-1": 157, "symmetry": "Eg", "relative_intensity": null, "raman_active": true, "kinetic_energy": "O 51%, Pr 41%"}, {"frequency_cm-1": 159, "symmetry": "A2g", "relative_intensity": null, "raman_active": false, "kinetic_energy": "O 100%", "motion": "turns VO₄ groups"}, {"frequency_cm-1": 167, "symmetry": "Eu (⊥ c)", "relative_intensity": 13, "raman_active": false, "kinetic_energy": "O 39%, Pr 36%, V 25%"}, {"frequency_cm-1": 230, "symmetry": "A2u (∥ c)", "relative_intensity": 23, "raman_active": false, "kinetic_energy": "O 45%, Pr 43%", "motion": "stretches Pr–O"}, {"frequency_cm-1": 243, "symmetry": "Eg", "relative_intensity": null, "raman_active": true, "kinetic_energy": "O 66%, V 26%", "motion": "stretches Pr–O"}, {"frequency_cm-1": 243, "symmetry": "B1g", "relative_intensity": null, "raman_active": true, "kinetic_energy": "O 50%, V 35%, Pr 16%", "motion": "shifts VO₄ groups"}, {"frequency_cm-1": 268, "symmetry": "B2g", "relative_intensity": null, "raman_active": true, "kinetic_energy": "O 100%", "motion": "bends VO₄ groups"}, {"frequency_cm-1": 269, "symmetry": "Eu (⊥ c)", "relative_intensity": 6, "raman_active": false, "kinetic_energy": "O 91%", "motion": "turns VO₄ groups"}, {"frequency_cm-1": 307, "symmetry": "Eu (⊥ c)", "relative_intensity": 0, "raman_active": false, "kinetic_energy": "O 79%, V 21%", "motion": "bends VO₄ groups"}, {"frequency_cm-1": 335, "symmetry": "A1u", "relative_intensity": null, "raman_active": false, "kinetic_energy": "O 100%", "motion": "bends VO₄ groups"}, {"frequency_cm-1": 378, "symmetry": "Eg", "relative_intensity": null, "raman_active": true, "kinetic_energy": "O 89%", "motion": "bends VO₄ groups"}, {"frequency_cm-1": 388, "symmetry": "A1g", "relative_intensity": null, "raman_active": true, "kinetic_energy": "O 100%", "motion": "bends VO₄ groups"}, {"frequency_cm-1": 449, "symmetry": "A2u (∥ c)", "relative_intensity": 2, "raman_active": false, "kinetic_energy": "O 69%, V 29%", "motion": "bends VO₄ groups"}, {"frequency_cm-1": 453, "symmetry": "B2u", "relative_intensity": null, "raman_active": false, "kinetic_energy": "O 100%", "motion": "bends VO₄ groups"}, {"frequency_cm-1": 475, "symmetry": "B1g", "relative_intensity": null, "raman_active": true, "kinetic_energy": "O 78%, V 22%", "motion": "bends VO₄ groups"}, {"frequency_cm-1": 785, "symmetry": "Eu (⊥ c)", "relative_intensity": 100, "raman_active": false, "kinetic_energy": "O 67%, V 33%", "motion": "stretches V–O antisymmetrically"}, {"frequency_cm-1": 809, "symmetry": "A2u (∥ c)", "relative_intensity": 63, "raman_active": false, "kinetic_energy": "O 61%, V 38%", "motion": "stretches V–O antisymmetrically"}, {"frequency_cm-1": 814, "symmetry": "B1g", "relative_intensity": null, "raman_active": true, "kinetic_energy": "O 66%, V 34%", "motion": "stretches V–O antisymmetrically"}, {"frequency_cm-1": 821, "symmetry": "Eg", "relative_intensity": null, "raman_active": true, "kinetic_energy": "O 68%, V 32%", "motion": "stretches V–O antisymmetrically"}, {"frequency_cm-1": 883, "symmetry": "B2u", "relative_intensity": null, "raman_active": false, "kinetic_energy": "O 100%", "motion": "stretches V–O symmetrically"}, {"frequency_cm-1": 894, "symmetry": "A1g", "relative_intensity": null, "raman_active": true, "kinetic_energy": "O 100%", "motion": "stretches V–O symmetrically"}]}, "structure": {"origin_choice": 2, "cell": {"a": 7.415, "c": 6.479}, "sites": [["Pr", "4a", 0, 0.75, 0.125], ["V", "4b", 0, 0.25, 0.375], ["O", "16h", 0, 0.0717, 0.2075]], "relaxed_in": "r²SCAN", "starting_structure": "a calculated one from the Materials Project"}, "ground_state": {"method": "r²SCAN", "program": "our DFT code", "energy_above_hull_meV_per_atom": 0, "magnetic_order_without_4f_moments": "none"}, "notes_on_the_results": {"notes": ["The Born charges, as means over directions and each element's atoms, are 4.49 for Pr, 3.80 for V and −2.07 for O. A line's dipole needn't follow from the mean Born charges, since their principal values run from 3.30 to 4.78 for V and from −3.94 to −0.76 for O.", "The remaining notes are on the crystal's structure and ground state.", "Learned potentials relaxed some other structures of this formula and put them higher, and DFT didn't calculate them, so one may still be lower."]}, "run_times": {"this_property": ["Our DFT code, r²SCAN DFPT Γ-point phonons, permittivity and Born charges with their ground state (12 atoms, 45 k-points): 9.5 min on 4 vCPUs (Intel Xeon Platinum 8259CL)."]}}